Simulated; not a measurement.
{"formula": "Co3Ni2Ir2", "space_group": "C2/m", "property": "magnetocrystalline anisotropy and orbital moments", "method": {"name": "r²SCAN with spin–orbit coupling, in the projected form, by second variation, summed by tetrahedra, without the spins' canting", "program": "dft", "known_error": "On 20 ferromagnetic metals in our tests, given their measured structures and orders, it had the measured easy direction for 16 and the anisotropy constant within a factor of two for 10, but another order can reverse its sign. r²SCAN has no unique form for spins that can tilt. On 60 random magnets with small cells, in the DFT code but with smearing, older PAW data and coarser k-meshes, the spin–orbit part in its multicollinear form, which we trust less, differed from the projected form's by a median of 21%, and had the other sign for 6."}, "notes": ["The anisotropy field is 2K/M, the magnetic hardness is √(K/μ₀M²), and the bound on the energy product is for a coercivity as large as that field.", "With so heavy an element, second variation can be a third off a self-consistent result.", "The anisotropy is for 0 K, and includes the dipolar energy. We haven't tested the orbital moments against measurements.", "An element's sites are numbered as they come in the structure.", "The remaining notes are on the crystal's structure and ground state.", "r²SCAN puts the magnetic metals Cr, Fe and Co too low in energy beside many of their compounds, so one that has been made can seem unstable, most of all where that element is among its competing phases.", "The magnetic orders were compared without spin–orbit coupling, which is strong on Ir, and can change which is lowest.", "r²SCAN can give a metal moments that are too large, or that the real one lacks, and can choose the wrong order."], "values": {"anisotropy_constant_MJ_per_m3": 12.3, "anisotropy_energy_meV_per_magnetic_atom": 1.3, "easy_axis": "[1 0 −0.11]", "hard_axis": "[0.18 0 1]", "direction_is_clear_of_the_k_point_error": true, "anisotropy_field_T": 24, "magnetic_hardness_parameter": 3.05, "bound_on_the_energy_product_kJ_per_m3": 331, "spin_magnetisation_T": 1.29, "orbital_moments_μB": {"spins along [1 0 −0.11]": {"Co1": 0.085, "Co2": 0.092, "Ni": 0.032, "Ir": 0.134}, "spins along b": {"Co1": 0.096, "Co2": 0.097, "Ni": 0.045, "Ir": 0.125}}}, "structure": {"cell": {"a": 8.008, "b": 3.645, "c": 5.83, "beta": 99.75}, "sites": [["Co", "2a", 0, 0, 0], ["Co", "4i", 0.2896, 0, 0.85], ["Ni", "4i", 0.1443, 0, 0.4322], ["Ir", "4i", 0.4231, 0, 0.278]], "relaxed_in": "r²SCAN", "starting_structure": "a calculated one from the Alexandria database"}, "ground_state": {"method": "r²SCAN", "program": "dft", "energy_above_hull_meV_per_atom": 37, "magnetic_order": "ferromagnetic"}, "notes_on_the_results": {"notes": ["Spin–orbit coupling is added to the collinear state by second variation. In r²SCAN the spin moments within atomic spheres are Co1 2.09, Co2 2.09, Ni 0.84, Ir 0.88 μB. The magnetic atoms are taken to be those of Co1, Co2 and Ni.", "The easiest direction is [1 0 −0.11]. Spins along b cost 1.29 meV per magnetic atom more, and along [0.18 0 1], the hardest, 3.27. The barrier between the first two is K = 12.28 MJ/m³, to within about 0.24 from the k-points and how they are summed.", "In meV per magnetic atom, the energy along b less that along [1 0 −0.11] is made of +1.31 from spin–orbit coupling in second variation with smearing, −0.02 from removing the smearing and +0.00 from the dipolar fields between the atoms (without a sample's shape). Half the change in each element's spin–orbit energy is Co −0.10, Ni −0.22, Ir +1.58. That splits what two elements cause together equally between them, and would add up to the first part if second order were exact.", "Orbital moments are means over a site's atoms, projected on orthogonalised (Löwdin) atomic orbitals, in second variation, and positive where parallel to the atom's spin.", "The dipolar part is summed over the spin density of the run without spin–orbit coupling. It leaves out each atom's field on itself, taking an atom to be all the points that lie nearest to it.", "In its projected form, r²SCAN sees the spin density only along the direction that is being tested, so a tilt of the spins away from that direction has no exchange field. Symmetry lets the spins cant when they lie along some of these directions. The projected form leaves out the energy of that canting, which can exceed the whole anisotropy, and reverse its sign.", "The finest k-mesh has 3,840 points. The directions' energies are summed on it by tetrahedra, which have no smearing but converge more slowly with the k-mesh. The density, the spin and orbital moments and the elements' shares have a Gaussian smearing of 0.1 eV. The PAW data and the cutoff, of 627 eV, are the defaults of the DFT code."]}, "run_times": {"this_property": ["r²SCAN single point (7 atoms, 480 k-points, spin-polarised): 30 s on 4 vCPUs (Intel Xeon).", "NumPy and SciPy, dipolar sum over the spin density: 2 s on 4 vCPUs (Intel Xeon).", "r²SCAN single point with force-theorem magnetic anisotropy, continued from the converged state (7 atoms, 480 k-points, 3,840-point k-mesh for the non-self-consistent bands, spin-polarised): 4.7 min on 4 vCPUs (Intel Xeon).", "Together these used 21 vCPU-minutes."]}}